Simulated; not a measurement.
{"series": "Core levels after adsorption of the compounds MCl4 on hydroxylated MgO(111), with 13.1 bridging OH per nm²", "what_changes": "the central atom M", "about": "These values are gathered from the members' own records, and the series may have further members that aren't given here. A pair of members is compared in the methods that have both. The methods disagree on it if two put it in opposite orders, each by more than any stated margin, and it's otherwise too close to tell if one is within that margin. Signs are counted likewise. A percentage is null where the mean size is within the margin. Agreement between methods doesn't show that they're right.", "quantities": [{"quantity": "shift of the named atom's line from the free molecule's, in eV", "methods_and_checks": ["Plane-wave PAW DFT in VASP 6.6.1, as the difference of total energies with and without a core hole, corrected on a surface for the hole's periodic images. Each functional takes the same structure, which r²SCAN+rVV10 in our DFT code relaxed, mostly from a learned potential's proposal. Each element's binding energies are tied to one measured line, so the functionals' agreement on their size shows little, and it's their changes between members that test them. The runs have a frozen core, and on our test molecules r²SCAN's 2p shifts of Al, Si, P and S were on average 6 to 7% larger than all-electron PySCF's, by up to 0.6 eV, and some metals' were off by as large a share or more. A small shift whose initial- and final-state parts nearly cancel can be off by a larger one. A member with unlike atoms of an element gives the sort that its note names. Unless the quantity names an element, that atom can be of another element from one member to the next, as the one that binds comes first. Outside metals each face has its own zero, its vacuum level, so a change of binding energy between faces includes that of their potentials, and spectra wouldn't show it as it stands. Members can differ in their site and coverage, and their own records have the known errors."], "members": [{"member": "SiCl4", "note": "2p3/2 of Si in SiCl4, bonded to 4 Cl, and to O of the surface; counted from free SiCl4's Si bonded to 4 Cl; its sort is unchecked against measurements", "r²SCAN": -3.87, "HSE06": -3.9, "PBEsol": -3.87}, {"member": "TiCl4", "note": "2p3/2 of Ti in TiCl4, bonded to 4 Cl, and to O of the surface; counted from free TiCl4's Ti bonded to 4 Cl; its own record has a doubt; its sort is unchecked against measurements. Its energy was slow to settle, probably as electrons drifted into a level that the hole pulls down, so every functional's value may include some or all of that transfer. Its values, but for PBEsol's, are from a second start, which stops sooner, with less transfer of electrons, and where a transfer is real the first may be the better.", "r²SCAN": -4.54, "HSE06": -4.53, "PBEsol": -4.53}, {"member": "ZrCl4", "note": "3d5/2 of Zr in ZrCl4, bonded to 4 Cl, and to 3 O of the surface; counted from free ZrCl4's Zr bonded to 4 Cl; its sort is unchecked against measurements", "r²SCAN": -4.34, "HSE06": -4.37, "PBEsol": -4.35}, {"member": "HfCl4", "note": "4f7/2 of Hf in HfCl4, bonded to 4 Cl, and to 3 O of the surface; counted from free HfCl4's Hf bonded to 4 Cl; its sort is unchecked against measurements", "r²SCAN": -4.41, "HSE06": -4.47, "PBEsol": -4.43}], "agreement": {"margin": 0.1, "all methods": {"on_each_member's_sign": {"agree": 4, "disagree": 0}, "on_each_pair's_order": {"agree": 4, "disagree": 0, "too_close_to_tell": 2}}, "HSE06 against r²SCAN": {"on_each_member's_sign": {"agree": 4, "disagree": 0}, "on_each_pair's_order": {"agree": 4, "disagree": 0, "too_close_to_tell": 2}, "mean_difference": -0.0275, "mean_absolute_difference_as_percent_of_the_mean_size": 0.8, "mean_absolute_difference_in_changes_between_members_as_percent_of_their_mean_size": 10.1}, "PBEsol against r²SCAN": {"on_each_member's_sign": {"agree": 4, "disagree": 0}, "on_each_pair's_order": {"agree": 4, "disagree": 0, "too_close_to_tell": 2}, "mean_difference": -0.005, "mean_absolute_difference_as_percent_of_the_mean_size": 0.2, "mean_absolute_difference_in_changes_between_members_as_percent_of_their_mean_size": 4.8}}}, {"quantity": "Cl 2p3/2 binding energy from the clean face's vacuum level, in eV", "methods_and_checks": ["Plane-wave PAW DFT in VASP 6.6.1, as the difference of total energies with and without a core hole, corrected on a surface for the hole's periodic images. Each functional takes the same structure, which r²SCAN+rVV10 in our DFT code relaxed, mostly from a learned potential's proposal. Each element's binding energies are tied to one measured line, so the functionals' agreement on their size shows little, and it's their changes between members that test them. The runs have a frozen core, and on our test molecules r²SCAN's 2p shifts of Al, Si, P and S were on average 6 to 7% larger than all-electron PySCF's, by up to 0.6 eV, and some metals' were off by as large a share or more. A small shift whose initial- and final-state parts nearly cancel can be off by a larger one. A member with unlike atoms of an element gives the sort that its note names. Unless the quantity names an element, that atom can be of another element from one member to the next, as the one that binds comes first. Outside metals each face has its own zero, its vacuum level, so a change of binding energy between faces includes that of their potentials, and spectra wouldn't show it as it stands. Members can differ in their site and coverage, and their own records have the known errors."], "members": [{"member": "SiCl4", "note": "2p3/2 of Cl in SiCl4, bonded to Si; the mean of 2 at 201.43 and 2 at 202.28 in r²SCAN; its sort is unchecked against measurements", "r²SCAN": 201.86, "HSE06": 201.8, "PBEsol": 201.92}, {"member": "TiCl4", "note": "2p3/2 of Cl in TiCl4, bonded to Ti; its sort is unchecked against measurements", "r²SCAN": 201.0, "HSE06": 200.98, "PBEsol": 201.07}, {"member": "ZrCl4", "note": "2p3/2 of Cl in ZrCl4, bonded to Zr; its sort is unchecked against measurements", "r²SCAN": 200.65, "HSE06": 200.6, "PBEsol": 200.76}, {"member": "HfCl4", "note": "2p3/2 of Cl in HfCl4, bonded to Hf; its sort is unchecked against measurements", "r²SCAN": 200.68, "HSE06": 200.62, "PBEsol": 200.78}], "agreement": {"margin": 0.1, "all methods": {"on_each_member's_sign": {"agree": 4, "disagree": 0}, "on_each_pair's_order": {"agree": 5, "disagree": 0, "too_close_to_tell": 1}}, "HSE06 against r²SCAN": {"on_each_member's_sign": {"agree": 4, "disagree": 0}, "on_each_pair's_order": {"agree": 5, "disagree": 0, "too_close_to_tell": 1}, "mean_difference": -0.0475, "mean_absolute_difference_as_percent_of_the_mean_size": 0.0, "mean_absolute_difference_in_changes_between_members_as_percent_of_their_mean_size": 3.3}, "PBEsol against r²SCAN": {"on_each_member's_sign": {"agree": 4, "disagree": 0}, "on_each_pair's_order": {"agree": 5, "disagree": 0, "too_close_to_tell": 1}, "mean_difference": 0.085, "mean_absolute_difference_as_percent_of_the_mean_size": 0.0, "mean_absolute_difference_in_changes_between_members_as_percent_of_their_mean_size": 4.6}}}, {"quantity": "shift from the substrate's own line, of a surface atom that the species has changed, in eV", "methods_and_checks": ["Plane-wave PAW DFT in VASP 6.6.1, as the difference of total energies with and without a core hole, corrected on a surface for the hole's periodic images. Each functional takes the same structure, which r²SCAN+rVV10 in our DFT code relaxed, mostly from a learned potential's proposal. Each element's binding energies are tied to one measured line, so the functionals' agreement on their size shows little, and it's their changes between members that test them. The runs have a frozen core, and on our test molecules r²SCAN's 2p shifts of Al, Si, P and S were on average 6 to 7% larger than all-electron PySCF's, by up to 0.6 eV, and some metals' were off by as large a share or more. A small shift whose initial- and final-state parts nearly cancel can be off by a larger one. A member with unlike atoms of an element gives the sort that its note names. Unless the quantity names an element, that atom can be of another element from one member to the next, as the one that binds comes first. Outside metals each face has its own zero, its vacuum level, so a change of binding energy between faces includes that of their potentials, and spectra wouldn't show it as it stands. Members can differ in their site and coverage, and their own records have the known errors."], "members": [{"member": "SiCl4", "note": "1s of surface O bonded to H, and to Si of the species; its sort is unchecked against measurements", "r²SCAN": 3.14, "HSE06": 3.2, "PBEsol": 2.93}, {"member": "TiCl4", "note": "1s of surface O bonded to 3 Mg, and to Ti of the species; its sort is unchecked against measurements", "r²SCAN": 1.0, "HSE06": 1.04, "PBEsol": 0.95}, {"member": "ZrCl4", "note": "1s of surface O bonded to H and 3 Mg, and to Zr of the species; its sort is unchecked against measurements", "r²SCAN": 2.1, "HSE06": 2.15, "PBEsol": 1.95}, {"member": "HfCl4", "note": "1s of surface O bonded to H and 3 Mg, and to Hf of the species; its sort is unchecked against measurements", "r²SCAN": 2.14, "HSE06": 2.17, "PBEsol": 1.98}], "agreement": {"margin": 0.1, "all methods": {"on_each_member's_sign": {"agree": 4, "disagree": 0}, "on_each_pair's_order": {"agree": 5, "disagree": 0, "too_close_to_tell": 1}}, "HSE06 against r²SCAN": {"on_each_member's_sign": {"agree": 4, "disagree": 0}, "on_each_pair's_order": {"agree": 5, "disagree": 0, "too_close_to_tell": 1}, "mean_difference": 0.045, "mean_absolute_difference_as_percent_of_the_mean_size": 2.1, "mean_absolute_difference_in_changes_between_members_as_percent_of_their_mean_size": 1.5}, "PBEsol against r²SCAN": {"on_each_member's_sign": {"agree": 4, "disagree": 0}, "on_each_pair's_order": {"agree": 5, "disagree": 0, "too_close_to_tell": 1}, "mean_difference": -0.143, "mean_absolute_difference_as_percent_of_the_mean_size": 6.8, "mean_absolute_difference_in_changes_between_members_as_percent_of_their_mean_size": 7.6}}}]}